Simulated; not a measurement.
{"formula": "RbWF6", "space_group": "P-1", "property": "band gap", "method": {"name": "HSE06, without phonons or spin–orbit coupling", "program": "dft", "known_error": "In our one test on a magnet of a 4d or 5d metal HSE06's gap was about 2 eV wider than the measured one, and in 44 magnetic insulators of 3d metals it missed by 0.7 eV on average."}, "notes": ["The least direct gap is taken within one spin.", "Spin–orbit coupling, which is left out, may change this gap.", "An atomic sphere holds only a third to three quarters of a 4d or 5d ion's spin.", "Coordinates of k are in the reciprocal axes of the conventional cell.", "The remaining notes are on the crystal's structure and ground state.", "The gap in r²SCAN+U may be too narrow, but a U on Mo or W can also open a gap in a crystal that is really a metal.", "The magnetic orders were compared without spin–orbit coupling, which is strong on W, and can change which is lowest.", "r²SCAN+U can choose the wrong magnetic order, or give one to a crystal that really has none.", "A U can give moments to a compound with one d electron that really has none, as it does the metal SrVO₃, and VO₂, whose ions really pair.", "With a U, an order of the d orbitals can distort a crystal far more than it really does."], "caution": "The crystal's structure or ground state is in some doubt; see the notes after the results.", "structure": {"cell": {"a": 4.941, "b": 5.145, "c": 5.175, "alpha": 96.52, "beta": 96.18, "gamma": 97.03}, "sites": [["Rb", "1a", 0, 0, 0], ["W", "1h", 0.5, 0.5, 0.5], ["F", "2i", 0.1877, 0.5821, 0.2939], ["F", "2i", 0.3023, 0.1866, 0.5811], ["F", "2i", 0.4348, 0.7099, 0.8113]], "relaxed_in": "r²SCAN+U (U = 3 eV on W)", "starting_structure": "a calculated one, made by putting other elements into a structure from the Materials Project or the Crystallography Open Database and relaxing it with the learned potential PET-OMat"}, "values": {"band_gap_eV": 2.05, "gap_type": "indirect", "valence_top_at": "zone-boundary point k = (0, 0.5, 0)", "conduction_bottom_at": "zone-boundary point k = (0.5, −0.5, 0)", "least_direct_gap_eV": 2.09, "least_direct_gap_at": "zone-boundary point k = (0.5, −0.5, 0)", "band_gap_with_spin_orbit_eV": null, "sizes_of_the_largest_moments_within_atomic_spheres_μB": {"W": 0.44}}, "ground_state": {"method": "r²SCAN+U", "program": "dft", "energy_above_hull_meV_per_atom": 0, "band_gap_eV": 2.0, "band_gap_with_spin_orbit_eV": 1.96, "magnetic_order": "ferromagnetic", "kind_of_order_is_decided_in_this_method": false}, "notes_on_the_results": {"notes": ["Both edges belong to the majority spin.", "HSE06 with spin–orbit coupling isn't set up here for magnets. The change that the coupling makes in r²SCAN+U would leave a gap of 2.00 eV, but what it does to this partly filled shell there needn't hold in HSE06.", "The remaining notes are on the crystal's structure and ground state.", "The crystal's relaxation began in space group R-3 with 8 atoms in the primitive cell, and didn't keep that symmetry.", "The magnetic order is undecided, since the lowest states are too close to rank with confidence.", "The gap depends on the order: in r²SCAN+U and on the same k-points, another state, with opposed spins and no net moment, has a gap that is 0.09 eV wider."]}, "run_times": {"this_property": ["HSE06 single point with band energies, 2 runs (8 atoms, 54 k-points, bands at 6 k-points, spin-polarised): 34 to 35 s each on 16 vCPUs (Intel Xeon).", "PBEsol+U single point, 2 runs (8 atoms, 3×3×3 k-mesh, spin-polarised): 7 to 9 s each on 4 vCPUs (Intel Xeon).", "PBEsol+U search for the lowest filling of the orbitals (8 atoms, 3×3×3 k-mesh, spin-polarised, light settings): 50 s on 4 vCPUs (Intel Xeon).", "Together these used 23 vCPU-minutes."]}}